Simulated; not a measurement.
{"formula": "CrNiAs2", "space_group": "Pnnm", "property": "surface energy and work function", "of": {"face": "(1 1 0)", "terminations": ["0.25 As (out of As), with As at 1.29 Å and 2 Cr at 1.75 Å beneath it as cut", "0.75 As (out of As), with 2 Ni at 0.29 Å beneath it as cut"]}, "method": {"name": "r²SCAN on a slab", "program": "dft", "known_error": "In our r²SCAN tests on four faces of Fe and Ni, work functions were 0.25 to 1.0 eV too low, and Fe's mean surface energy matched measurement; other magnets' are untested."}, "notes": ["The slab was started in the crystal's magnetic order, and no other was tried at the face.", "The surface stress is rough: in our test on one face of a metal, it went from 0.8 to 1.9 N/m with the mesh and the thickness.", "The moments are sizes, for each element's outermost atoms, however deep those lie. Each is within a sphere whose radius is about 0.4 of its atom's shortest bond, so a change in that bond at the face changes the value by that alone.", "The cut shares one plane's atoms unevenly between the two sides, and a face that ends in a whole plane can have very different values.", "The slab's two sides differ, so its energy and stress are their means, and any pair of numbers is in the order of the terminations.", "The slab is bare and stoichiometric. A learned potential (PET-OMat) chose its cut and starting positions, from which r²SCAN relaxed it, with its middle held. A reconstruction may have been missed, and no other thickness was tried.", "The remaining notes are on the crystal's structure and ground state.", "The crystal's relaxation began in space group Pmn2_1 with 8 atoms in the primitive cell, and ended within 0.03 Å of the higher symmetry of space group Pnnm.", "r²SCAN puts the magnetic metals Cr, Fe and Co too low in energy beside many of their compounds, so one that has been made can seem unstable, most of all where that element is among its competing phases.", "r²SCAN can give a metal moments that are too large, or that the real one lacks, and can choose the wrong order."], "caution": "Some of these results are doubtful; see the notes after them.", "structure": {"cell": {"a": 5.305, "b": 6.39, "c": 3.655}, "sites": [["Cr", "2a", 0, 0, 0], ["Ni", "2d", 0, 0.5, 0.5], ["As", "4g", 0.2281, 0.3402, 0]], "relaxed_in": "r²SCAN", "starting_structure": "a calculated one from the Open Quantum Materials Database", "slab": {"atoms": 96, "thickness_A": 12.3, "surface_cell": {"a": 3.66, "b": 33.16, "gamma": 90.0}}}, "values": {"mean_surface_energy_J_per_m2": 1.12, "work_function_eV": [4.48, 5.19], "mean_tensile_surface_stress_averaged_over_directions_N_per_m": 1.3, "outer_atoms_move_out_from_slab_middle_A": [{"As": -0.14}, {"As": 0.13}], "moment_within_spheres_of_topmost_atoms_μB": [{"Cr": {"least": 2.8, "greatest": 3.18}}, {"Cr": {"least": 2.47, "greatest": 3}}], "their_moment_within_spheres_in_the_crystal_μB": [{"Cr": 2.73}, {"Cr": 2.73}]}, "ground_state": {"method": "r²SCAN", "program": "dft", "energy_above_hull_meV_per_atom": 57, "magnetic_order": "antiferromagnetic"}, "notes_on_the_results": {"notes": ["Relaxing forms new As–As bonds of 2.61 Å.", "It moves Ni atoms by up to 1.2 Å, so the values are of a face that has rearranged, and may no longer end as it was cut.", "The cut breaks 12.4 Ni–As (2.42 to 2.72 Å), 9.1 Cr–As (2.48 to 2.55 Å) and 6.6 Cr–Ni (2.65 to 2.66 Å) bonds per nm², for the two new faces together.", "Another cut of this face gives 1.08 J/m², as the mean of its two sides.", "The remaining notes are on the crystal's structure and ground state.", "In its magnetic order, a distortion shifts atoms by up to 0.09 Å, which is averaged out in the structure that is given."]}, "run_times": {"this_property": ["The learned potential PET-OMat, first guess at the structure, which DFT may not use (32 atoms): 24 s on 4 vCPUs (Intel Xeon).", "The learned potential PET-OMat, screening and relaxations of candidate slabs, 3 runs (at most 96 atoms): from 61 s (1 face) to 2.7 min (5 faces) on 16 vCPUs, summing to 5.5 min.", "r²SCAN relaxation in a fixed cell, 5 runs (spin-polarised, cell with vacuum): from 75 s (32 atoms, 30 k-points, 7 steps) to 12 min (96 atoms, 20 k-points, 10 steps) on 16 vCPUs (AMD EPYC), summing to 22 min.", "r²SCAN relaxation in a fixed cell (96 atoms, 20 k-points, spin-polarised, cell with vacuum, 9 steps): 13 min on 32 vCPUs (AMD EPYC).", "r²SCAN single point, 9 runs (spin-polarised): from 81 s (32 atoms, 75 k-points, cell with vacuum) to 12 min (96 atoms, 30 k-points, cell with vacuum) on 16 vCPUs (AMD EPYC), summing to 36 min.", "Together these used 24 vCPU-hours.", "These runs were for 6 cuts of its faces together."]}}